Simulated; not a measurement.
{"formula": "MgFeV(P2O7)2", "space_group": "P1", "property": "magnetic ground state among collinear orders", "method": {"name": "r²SCAN+U (U = 2.5 eV on Fe and 1 eV on V)", "program": "dft", "known_error": "On oxides and halides with a U in our tests, it told rightly whether a magnet has a net moment or is an antiferromagnet in 158 of 184, missed measured ordered moments by 0.3 μB on average, and gave an order to 10 of 11 that really have none. Its competing phases and elements may have used one too. Put on one zero, their energies agreed within 0.13 meV per atom in nine of ten, but about one magnetic run in fifty ended in another state."}, "notes": ["The moments are spins alone, and a site's is that within a sphere whose radius is about 0.4 of its atom's shortest bond.", "A label such as O3 counts that element's sites, in the structure's order.", "In our tests on oxides, the gap in r²SCAN with a U missed measured ones by 0.5 eV on average, and was about as often too wide as too narrow."], "caution": "Some of these results are doubtful; see the notes after them.", "values": {"magnetic_order": "ferrimagnetic", "kind_of_order_is_decided_in_this_method": true, "net_moment_μB_per_formula_unit": 3.0, "magnetisation_T": 0.13, "site_moments_μB": {"Fe": 3.98, "V": -1.52, "O3": 0.06, "O5": 0.09, "O8": 0.04, "O10": 0.11, "O11": 0.06, "O14": 0.05}, "list_of_orders": [{"order": "the ground state's order (spins opposed in none of the Fe–Fe pairs at 4.85 Å, all of the Fe–V pairs at 5.14 Å, all at 5.34 Å and all at 5.39 Å)", "energy_meV_per_magnetic_atom": -3.5}, {"order": "spins opposed in all of the Fe–Fe pairs at 4.85 Å, none of the Fe–V pairs at 5.14 Å, all at 5.34 Å and none at 5.39 Å", "energy_meV_per_magnetic_atom": -2.5}, {"order": "spins opposed in all of the Fe–Fe pairs at 4.85 Å, none of the Fe–V pairs at 5.14 Å, all at 5.34 Å and all at 5.39 Å", "energy_meV_per_magnetic_atom": -2.5}, {"order": "parallel spins", "energy_meV_per_magnetic_atom": 0}]}, "structure": {"cell": {"a": 4.85, "b": 6.878, "c": 8.245, "alpha": 90.44, "beta": 90.91, "gamma": 109.18}, "sites": [["Mg", "1a", -0.0012, 0.0039, -0.0023], ["Fe", "1a", 0.5796, 0.5604, 0.8564], ["V", "1a", 0.0235, 0.0294, 0.3794], ["P", "1a", 0.0252, 0.3906, 0.0886], ["P", "1a", 0.1947, 0.8153, 0.6845], ["P", "1a", 0.4203, 0.7914, 0.1873], ["P", "1a", 0.6094, 0.2113, 0.5907], ["O", "1a", 0.0719, 0.807, 0.516], ["O", "1a", 0.2034, 0.912, 0.1806], ["O", "1a", 0.202, 0.3418, 0.9485], ["O", "1a", 0.2371, 0.5541, 0.2097], ["O", "1a", 0.346, 0.6591, 0.7116], ["O", "1a", 0.4209, 0.2051, 0.4414], ["O", "1a", 0.4269, 0.0407, 0.7188], ["O", "1a", 0.5723, 0.8065, 0.0234], ["O", "1a", 0.6257, 0.8425, 0.3301], ["O", "1a", 0.6845, 0.4074, 0.6909], ["O", "1a", 0.7864, 0.4704, 0.0348], ["O", "1a", 0.8826, 0.1596, 0.5549], ["O", "1a", 0.9205, 0.1899, 0.1817], ["O", "1a", 0.9702, 0.8071, 0.8181]], "relaxed_in": "r²SCAN+U (U = 2.5 eV on Fe and 1 eV on V)", "starting_structure": "a calculated one from the Alexandria database"}, "ground_state": {"method": "r²SCAN+U", "program": "dft", "energy_above_hull_meV_per_atom": 27}, "notes_on_the_results": {"notes": ["By their coarse meshes of k-points, the list's energies can be several meV off.", "Spins are parallel out to 4.85 Å, and opposed in all of the Fe–V pairs at 5.14 Å and in all at 5.34 Å.", "This is the lowest state found from 17 collinear starts. The list's distances and energies, per Fe or V atom, are from rougher runs with fewer k-points, on the structure relaxed from parallel spins. With the full k-points, and relaxed only where that promised a gain, this state lies 3.5 meV per Fe or V atom below parallel spins. Relaxing this order promised next to no gain, so its structure is the one to which the parallel start relaxed. The list leaves out further states, from −2.3 up.", "The electrons with a U may settle in several states, and this is the lowest that a search found in this cell."]}}